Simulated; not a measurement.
{"formula": "C2H8Co2O8P2", "space_group": "P2_1/c", "property": "lattice thermal conductivity", "of": {"temperature_K": 300}, "method": {"name": "the phonons' Boltzmann equation with three-phonon, four-phonon and isotope scattering but none by spins, and wave-like tunnelling between branches, on forces from r²SCAN+rVV10", "program": "The DFT code, phono3py 4.13 and FourPhonon 1.3, with our own scripts for the force constants", "known_error": "In our tests near 300 K, some in PBEsol, crystals that were too anharmonic for this method or had imaginary modes came out at 0.3 to 4 times the measured value."}, "notes": ["The forces are those of the antiferromagnetic state that was calculated, at 0 K. Heat that the spins carry is left out, and so is their scattering of phonons. That scattering would lower the lattice's part, above all where the spins are disordered. In our test at 300 K, MnF₂, MnO and MnTe, and NiO and Fe₂O₃ with a U, came out at 0.7 to 1.4 times their measured conductivities, but Cr₂O₃ at 3.4 times.", "An element's sites are numbered in the order in which the structure lists them.", "Wavevectors q are in the reciprocal axes of the conventional cell.", "The remaining notes are on the crystal's structure and ground state.", "Without a U, the gap in r²SCAN+rVV10 of a compound with moments on an open d shell can be several times too narrow.", "r²SCAN+rVV10 can choose the wrong magnetic order, or give one to a crystal that really has none."], "caution": "Some of these results are doubtful; see the notes after them.", "structure": {"cell": {"a": 5.633, "b": 4.733, "c": 15.357, "beta": 101.92}, "sites": [["Co", "4e", 0.2417, 0.1046, 0.2337], ["H", "4e", 0.0474, 0.5324, 0.1391], ["H", "4e", 0.233, 0.5532, 0.5054], ["H", "4e", 0.3234, 0.5343, 0.1392], ["H", "4e", 0.3515, 0.2759, 0.9818], ["C", "4e", 0.3734, 0.0475, 0.9762], ["P", "4e", 0.3108, 0.5356, 0.3597], ["O", "4e", 0.0682, 0.1125, 0.8166], ["O", "4e", 0.1829, 0.09, 0.6337], ["O", "4e", 0.3059, 0.6481, 0.8469], ["O", "4e", 0.4943, 0.6138, 0.6829]], "relaxed_in": "r²SCAN+rVV10", "starting_structure": "a measured one from the Crystallography Open Database"}, "values": {"conductivity_W_per_m_K": null}, "ground_state": {"method": "r²SCAN+rVV10", "program": "dft", "energy_above_hull_meV_per_atom": 43, "magnetic_order": "antiferromagnetic"}, "notes_on_the_results": {"notes": ["The conductivity isn't settled, since at 300 K the calculated widths of its phonons are on average 86.3% of their frequencies, counting none as over 100%, and we trust this perturbation theory only up to 8%. Without four-phonon scattering, whose calculated rates are unsure once they are so high, the mean width would be 20.5%. The fitted force constants give no imaginary phonon.", "The solution itself came to 2.03 W/(m K), as a mean over directions. That and the figures below may be far off, and count as no values. In our tests, crystals that were too anharmonic mostly came out at 0.4 to 0.9 times their measured conductivities, but CuI at 4 times. The force constants were fitted to the forces in 70 randomly displaced supercells, with Born charges found by perturbation theory with PBEsol+U, on the crystal as relaxed in that, with a U of 3.32 eV on Co.", "By direction, the solution came to 3.18 W/(m K) along a, 2.31 along b and 0.81 along c, and its principal values are 0.58, 2.31 and 3.20. The lowest lies 5° from the normal to a and b.", "The heat capacity is 2.34 MJ/(m³ K). In displacements as large as classical thermal motion's, the cubic forces are 16% of the harmonic ones. The strongest bonds set that figure, which says little of a loosely held atom. Over all the modes, most of which carry little heat, the phonons' widths are on average 86.3% of their frequencies, and would be 20.5% without four-phonon scattering. Four-phonon collisions make 71% of the scattering of those that carry the heat.", "Half of the heat is carried by phonons below 83 cm⁻¹, and nine tenths below 1133, in a spectrum that reaches 3612 and whose widest gap runs from 1587 to 3022. Half is carried by free paths of over 0.36 nm, in modes that hold 0.61% of the heat capacity. Half is carried by phonons that are faster than 3.2 km/s, and half by those that live longer than 0.14 ps. These medians follow whichever modes still carry the heat, so more scattering can raise them. Those figures are of the mean over directions. In the worst one, half of the heat is carried by modes that hold 0.10% of the heat capacity, and the carriers' velocities have a median component that way of 2.9 km/s, and their lifetimes a median of 0.18 ps. In the best, those are 0.21%, 2.6 km/s and 0.07 ps.", "By frequency, in steps of 200 cm⁻¹ from zero, the shares of the heat are 61, 3, 7, 0, 12 and 17%. By branch, counted from the lowest at each wavevector, the first 6 carry 4, 3, 3, 6, 35 and 6%, and the other 126 together 43%.", "These are the 8 modes with the largest shares of the heat on this mesh of 105 wavevectors, each with its number of equivalent wavevectors, its frequency, speed and lifetime, and their joint share: branch 5 at q = (0, 0, 1/3), ×2, 50 cm⁻¹, 6.3 km/s, 0.21 ps, 10.6%; branch 5 at q = (0, 1/7, 1/3), ×4, 68 cm⁻¹, 4.3 km/s, 0.15 ps, 8.5%; branch 5 at q = (1/5, 0, 0), ×2, 79 cm⁻¹, 6.1 km/s, 0.07 ps, 5.7%; branch 5 at q = (1/5, 0, −1/3), ×2, 72 cm⁻¹, 5.4 km/s, 0.06 ps, 3.7%; branch 5 at q = (1/5, 0, 1/3), ×2, 77 cm⁻¹, 4.7 km/s, 0.15 ps, 3.5%; branch 5 at q = (0, 1/7, 0), ×2, 69 cm⁻¹, 4.7 km/s, 0.11 ps, 2.5%; branch 102 at q = (0, 1/7, 1/3), ×4, 1150 cm⁻¹, 3.9 km/s, 0.50 ps, 2.1%; branch 1 at q = (1/5, 1/7, 0), ×4, 45 cm⁻¹, 3.0 km/s, 0.07 ps, 2.0%. The modes nearest Γ also stand for the longer waves that the mesh misses, so their shares, and those of the lowest frequencies, depend on the mesh. The four-phonon rates are sampled at random, so the lifetime and share of a mode that is scattered mostly that way can be far off.", "It would be 24% higher without four-phonon scattering, the same with one isotope of each element, and the same by relaxation times. Tunnelling between modes gives 99% of it, or 2.0 W/(m K), which is left out of the shares of the heat above. In grains of 100 nm, whose walls scatter every phonon, it is 2.03 W/(m K), or 100% as much. That includes 2.0 W/(m K) of tunnelling, which was calculated again with the walls' scattering added to the modes' widths. Of the heat in those grains, tunnelling aside, half is carried below 84 cm⁻¹ and nine tenths below 1133, and the lowest three branches carry 10%. With tunnelling, the conductivity within such a grain is 3.18 W/(m K) along a, 2.31 along b and 0.81 along c. Tunnelling isn't calculated again for the mean values without four-phonon scattering and with one isotope of each element, but is held at 2.0 W/(m K).", "By the fitted force constants, the lowest optical mode at Γ is 36 cm⁻¹, moving the atoms mostly along b, with 40% of its kinetic energy on O (11% on O1 and 10% on O4), 38% on Co and 18% on P; and the lowest mode of the waves that double the cell, at q = (0, 0, 1/2), is 20 cm⁻¹, with 40% of its kinetic energy on O (10% on O1 and 10% on O2), 36% on Co and 18% on P. Under 40 cm⁻¹ the fit can be off by tens of cm⁻¹, and can hide a weak instability. A mode can be low because its atoms are heavy, so these shares needn't show which atom is held most loosely.", "At 300 K its phonons are strongly damped. Heat then also shifts their frequencies, which is left out, and can change the value by a third or more. The widths and the four-phonon share may be too high, and the conductivity too low, since the crystal has stiff bonds, with phonons up to 3612 cm⁻¹, and where such bonds swing, as in a molecular ion, this method can overstate four-phonon scattering. Hydrogen's zero-point motion is large, and its effect on the force constants is left out. In our test, r²SCAN gave LiH 1.5 times its measured conductivity, and NaH 3 times a pressed pellet's.", "Its harmonic spectrum, by frozen waves, leaves it unsettled whether any mode is imaginary. The lowest came out at 22i cm⁻¹ at q = (0, 1/3, 0)."]}, "run_times": {"this_property": ["Drawing of randomly displaced supercells: 8 s on 4 vCPUs (AMD EPYC).", "r²SCAN+rVV10 single point, 74 runs (spin-polarised): from 32 s (132 atoms, 4 k-points) to 9.0 min (176 atoms, 2×2×2 k-mesh) on 16 vCPUs, summing to 2.5 h.", "PBEsol+U single point, 3 runs (44 atoms, spin-polarised): from 13 s (24 k-points) to 35 s (100 k-points) on 16 vCPUs, summing to 64 s.", "PBEsol+U search for the lowest filling of the orbitals (44 atoms, 9 k-points, spin-polarised, light settings): 85 s on 4 vCPUs (Intel Xeon).", "PBEsol+U relaxation (44 atoms, 24 k-points, spin-polarised, 9 steps): 32 s on 16 vCPUs (AMD EPYC).", "PBEsol+U single point with band energies, 2 runs (44 atoms, 100 k-points, spin-polarised): 49 s (bands at 39 k-points) and 62 s (bands at 120 k-points) on 16 vCPUs (AMD EPYC).", "PBEsol+U DFPT permittivity and Born charges with their ground state (44 atoms, 50 k-points, 72-point k-mesh for the field's response in a reduced basis, spin-polarised): 12 min on 16 vCPUs (Intel Xeon).", "phono3py and FourPhonon, phonon Boltzmann transport with three-phonon scattering and randomly sampled four-phonon processes, after a fit of force constants to given forces (44 atoms, 105 three-phonon q-points): 22 min on 16 vCPUs (Intel Xeon).", "Together these used 50 vCPU-hours."]}}